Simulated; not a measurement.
{"series": "Permittivity and gap: rock-salt MgO with 1 Be for Mg in 16 formula units, as a (hkl) film at +1% biaxial strain", "what_changes": "the film's plane", "about": "These values are gathered from the members' own records, and the series may have further members that aren't given here. A pair of members is compared in the methods that have both. The methods disagree on it if two put it in opposite orders, each by more than any stated margin, and it's otherwise too close to tell if one is within that margin. Signs are counted likewise. A percentage is null where the mean size is within the margin. Agreement between methods doesn't show that they're right.", "quantities": [{"quantity": "1000 over the static permittivity normal to the film", "methods_and_checks": ["DFT in VASP at 0 K, in small ordered cells, from structures that the learned potential PET-MAD proposed. Each functional has its own relaxations. Of the checks against measurements that bear on such cells, r²SCAN+rVV10 passed 2 and missed 2, as the members' records say. It missed the check of changes with doping and alloying. A doped cell is one arrangement in one shape of cell, either of which can decide the sign of a change. Measured films of about Mg₁₃Be₃O₁₆ have a permittivity of 18 (Lee and others), nearly twice MgO's, which this method misses: r²SCAN+rVV10 gives about 9.6, against MgO's 9.5."], "members": [{"member": "(001)", "note": "By formal charges, its ions' shifts give a polarisation in µC/cm² of 11.9 in r²SCAN+rVV10, 11.6 in PBEsol and 11.2 in the LDA.", "r²SCAN+rVV10": 109.8, "PBEsol": 103.1, "LDA": 107.6}, {"member": "(111)", "note": "By formal charges, its ions' shifts give a polarisation in µC/cm² of 12 in r²SCAN+rVV10, 11.8 in PBEsol and 11.3 in the LDA.", "r²SCAN+rVV10": 100.5, "PBEsol": 94.1, "LDA": 100.0}], "agreement": {"margin": 0.8, "all methods": {"on_each_member's_sign": {"agree": 2, "disagree": 0}, "on_each_pair's_order": {"agree": 1, "disagree": 0}}, "PBEsol against r²SCAN+rVV10": {"on_each_member's_sign": {"agree": 2, "disagree": 0}, "on_each_pair's_order": {"agree": 1, "disagree": 0}, "mean_difference": -6.55, "mean_absolute_difference_as_percent_of_the_mean_size": 6.2, "mean_absolute_difference_in_changes_between_members_as_percent_of_their_mean_size": 3.2}, "LDA against r²SCAN+rVV10": {"on_each_member's_sign": {"agree": 2, "disagree": 0}, "on_each_pair's_order": {"agree": 1, "disagree": 0}, "mean_difference": -1.35, "mean_absolute_difference_as_percent_of_the_mean_size": 1.3, "mean_absolute_difference_in_changes_between_members_as_percent_of_their_mean_size": 18.3}}}, {"quantity": "1000 over the mean static permittivity", "methods_and_checks": ["DFT in VASP at 0 K, in small ordered cells, from structures that the learned potential PET-MAD proposed. Each functional has its own relaxations. Of the checks against measurements that bear on such cells, r²SCAN+rVV10 passed 2 and missed 2, as the members' records say. It missed the check of changes with doping and alloying. A doped cell is one arrangement in one shape of cell, either of which can decide the sign of a change. Measured films of about Mg₁₃Be₃O₁₆ have a permittivity of 18 (Lee and others), nearly twice MgO's, which this method misses: r²SCAN+rVV10 gives about 9.6, against MgO's 9.5."], "members": [{"member": "(001)", "note": "By formal charges, its ions' shifts give a polarisation in µC/cm² of 11.9 in r²SCAN+rVV10, 11.6 in PBEsol and 11.2 in the LDA.", "r²SCAN+rVV10": 98.7, "PBEsol": 92.3, "LDA": 97.7}, {"member": "(111)", "note": "By formal charges, its ions' shifts give a polarisation in µC/cm² of 12 in r²SCAN+rVV10, 11.8 in PBEsol and 11.3 in the LDA.", "r²SCAN+rVV10": 99.2, "PBEsol": 92.8, "LDA": 98.5}], "agreement": {"margin": 0.8, "all methods": {"on_each_member's_sign": {"agree": 2, "disagree": 0}, "on_each_pair's_order": {"agree": 0, "disagree": 0, "too_close_to_tell": 1}}, "PBEsol against r²SCAN+rVV10": {"on_each_member's_sign": {"agree": 2, "disagree": 0}, "on_each_pair's_order": {"agree": 0, "disagree": 0, "too_close_to_tell": 1}, "mean_difference": -6.4, "mean_absolute_difference_as_percent_of_the_mean_size": 6.5, "mean_absolute_difference_in_changes_between_members_as_percent_of_their_mean_size": null}, "LDA against r²SCAN+rVV10": {"on_each_member's_sign": {"agree": 2, "disagree": 0}, "on_each_pair's_order": {"agree": 0, "disagree": 0, "too_close_to_tell": 1}, "mean_difference": -0.85, "mean_absolute_difference_as_percent_of_the_mean_size": 0.9, "mean_absolute_difference_in_changes_between_members_as_percent_of_their_mean_size": null}}}, {"quantity": "the permittivity between fields of ±1 MV/cm normal to the film", "methods_and_checks": ["DFT in VASP at 0 K, in small ordered cells, from structures that the learned potential PET-MAD proposed. Each functional has its own relaxations. For such cells it has no check against measurements. A doped cell is one arrangement in one shape of cell, either of which can decide the sign of a change."], "members": [{"member": "(001)", "r²SCAN+rVV10": 9.13, "PBEsol": 9.71, "LDA": 9.3}, {"member": "(111)", "r²SCAN+rVV10": 9.95, "PBEsol": 10.6, "LDA": 10.0}], "agreement": {"margin": 0.3, "all methods": {"on_each_member's_sign": {"agree": 2, "disagree": 0}, "on_each_pair's_order": {"agree": 1, "disagree": 0}}, "PBEsol against r²SCAN+rVV10": {"on_each_member's_sign": {"agree": 2, "disagree": 0}, "on_each_pair's_order": {"agree": 1, "disagree": 0}, "mean_difference": 0.615, "mean_absolute_difference_as_percent_of_the_mean_size": 6.4, "mean_absolute_difference_in_changes_between_members_as_percent_of_their_mean_size": 8.5}, "LDA against r²SCAN+rVV10": {"on_each_member's_sign": {"agree": 2, "disagree": 0}, "on_each_pair's_order": {"agree": 1, "disagree": 0}, "mean_difference": 0.11, "mean_absolute_difference_as_percent_of_the_mean_size": 1.2, "mean_absolute_difference_in_changes_between_members_as_percent_of_their_mean_size": 14.6}}}, {"quantity": "the gap, in eV", "methods_and_checks": ["DFT in VASP at 0 K, in small ordered cells, from structures that the learned potential PET-MAD proposed. Each functional has its own relaxations, but for the hybrids and any G₀W₀, which are on the r²SCAN+rVV10 structures. Of the checks against measurements that bear on such cells, HSE06 passed 1 and missed none, as the members' records say. A doped cell is one arrangement in one shape of cell, either of which can decide the sign of a change."], "members": [{"member": "(001)", "r²SCAN+rVV10": 5.45, "PBEsol": 4.4, "LDA": 4.79, "HSE06": 6.37, "dielectric-dependent hybrid": 7.76}, {"member": "(111)", "r²SCAN+rVV10": 5.37, "PBEsol": 4.32, "LDA": 4.71, "HSE06": 6.29, "dielectric-dependent hybrid": 7.68}], "agreement": {"margin": 0.02, "all methods": {"on_each_member's_sign": {"agree": 2, "disagree": 0}, "on_each_pair's_order": {"agree": 1, "disagree": 0}}, "PBEsol against r²SCAN+rVV10": {"on_each_member's_sign": {"agree": 2, "disagree": 0}, "on_each_pair's_order": {"agree": 1, "disagree": 0}, "mean_difference": -1.05, "mean_absolute_difference_as_percent_of_the_mean_size": 19.4, "mean_absolute_difference_in_changes_between_members_as_percent_of_their_mean_size": 0.0}, "LDA against r²SCAN+rVV10": {"on_each_member's_sign": {"agree": 2, "disagree": 0}, "on_each_pair's_order": {"agree": 1, "disagree": 0}, "mean_difference": -0.66, "mean_absolute_difference_as_percent_of_the_mean_size": 12.2, "mean_absolute_difference_in_changes_between_members_as_percent_of_their_mean_size": 0.0}, "HSE06 against r²SCAN+rVV10": {"on_each_member's_sign": {"agree": 2, "disagree": 0}, "on_each_pair's_order": {"agree": 1, "disagree": 0}, "mean_difference": 0.92, "mean_absolute_difference_as_percent_of_the_mean_size": 17.0, "mean_absolute_difference_in_changes_between_members_as_percent_of_their_mean_size": 0.0}, "dielectric-dependent hybrid against r²SCAN+rVV10": {"on_each_member's_sign": {"agree": 2, "disagree": 0}, "on_each_pair's_order": {"agree": 1, "disagree": 0}, "mean_difference": 2.31, "mean_absolute_difference_as_percent_of_the_mean_size": 42.7, "mean_absolute_difference_in_changes_between_members_as_percent_of_their_mean_size": 0.0}}}]}